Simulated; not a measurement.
{"property": "hyperfine couplings of a paramagnetic defect, as ESR and ENDOR would see them", "host": "α-Al₂O₃", "formula": "Al2O3", "defect": "La on a site of Al next to La on a site of Al", "symbol": "La_Al–La_Al", "charge": 1, "spin_S": "1/2", "method": "Every coupling is calculated by DFT, and not measured, in the plane-wave PAW program VASP 6.6.1 (a patched build), with the tensors as in Szász, Hornos, Marsman and Gali (Phys. Rev. B 88, 075202). Each is under its method's name: the screened hybrid HSE06; DD-PBE0, an unscreened hybrid with a share of 1/ε∞ = 0.322 of exact exchange (with ε∞ from r²SCAN in our DFT code); the meta-GGA r²SCAN; or the GGA PBEsol. With less exact exchange a trapped carrier tends to spread further. The cell has 190 sites, on r²SCAN's lattice from our DFT code, with the Γ point alone, a cutoff of 400 eV and the PAW files Al_GW, La_GW and O. The starting structure and the spin came from an earlier search over sites, shapes and spins, in r²SCAN and HSE06 in our DFT code. HSE06 relaxed it at that spin, aiming at forces under 0.05 eV/Å. Each method was then made self-consistent at that one structure and spin, from HSE06's orbitals. The contact term includes VASP's perturbative term for the core's polarisation at O, which VASP finds with a GGA's potential in every method. It leaves out the frozen core's polarisation at Al and La. No quadrupole coupling is given for La, as the field gradient there depends too much on the PAW file or on spin–orbit coupling. The calculation is scalar-relativistic, with no spin–orbit coupling, and so has no g shift and no orbital term. It has no vibrations either. Nuclear spins, moments and abundances are from EasySpin's table, after Stone (IAEA INDC(NDS)-0658 and 0650).", "lab_check": "For nuclei other than transition-metal guests' own, the method passed its check against 73 measured couplings of 45 centres: HSE06's median error in a coupling's size was 7%, with 65 within 30%. DD-PBE0's was 7%, r²SCAN's 10% and PBEsol's 19%. HSE06's median error in 16 measured quadrupole couplings' sizes was 8%, and 58 of 71 centres had the point group of their source's model. Signs weren't checked, and many of the measured values were read from abstracts or from others' tables. Another 8 measured centres have no finished calculation.", "known_error": "In tests in HSE06 on a few centres, the largest coupling of the atom with the most spin changed by up to 7% in a cell twice as large (5 centres, in SiC, AlN, Si₃N₄ and HfO₂), by up to 3% with a higher cutoff and finer grids (9 centres), and by under 1% when relaxed further (10). In the first two of those tests, weaker couplings changed by up to 11% and 6%. All of those were at the Γ point. For five more centres in smaller cells of InGaZnO₄, In₂O₃ and ZnO, three of them at a mean-value point, the higher cutoff and finer grids changed none by over 4%. In narrower gaps the spin reaches further, and the errors are larger: for Se⁺ in Si, in PBEsol, 512 sites on a mesh changed the nearest Si's coupling by about 20%, and a weaker one by over a factor of two. Each PAW file was tested on a few small radicals or free ions, against all-electron X2C in PySCF in the same functional, with the coupling's operator by our own code. Each isotope below has VASP's error in a for the worst test with s-like spin, and for the worst with pure p or d spin, whose a comes from polarisation alone, where there was such a test. Those errors are percentages of the all-electron HSE06 value, and a positive one lies on the side away from zero. With p or d spin, much of r²SCAN's and PBEsol's difference from HSE06 in a is this error in the core's treatment, so b and the atoms' spins compare the functionals more fairly. The field gradients weren't tested in that way. Quadrupole couplings of B, Zn, Ga, Ge and In may be somewhat off. Searching 61 defects again, with three times the random moves, found a lower state at 7 of their 183 stable charges (4%).", "definitions": "Couplings are for H = S·A·I, with the state's whole spin S, and include the sign of the isotope's magnetic moment. The isotropic part a is the contact term. The axial part b is half of the dipolar principal value of largest size, so an axial tensor has a + 2b along its axis and a − b across it. At g = 2, 28.0 MHz splits a line by 1 mT. Vzz is the electric field gradient's principal value of largest size, and η is |Vxx − Vyy|/|Vzz|. In the methods other than HSE06, b and Vzz are from the principal values whose axes lie nearest to HSE06's. An atom's spin is the net spin, in electrons, of all the space that is nearer to it than to any other atom, so a vacancy's is shared among its neighbours. The parts by angular momentum are those within its PAW sphere, which misses much of a diffuse orbital and can take in some of a neighbour's. Places are in Å from the defect's middle. They and the axes are in the Cartesian frame of the primitive cell below. A small v is a vacancy.", "notes": ["The quadrupole coupling of Al may be somewhat too small, through its PAW file."], "structure_in_HSE06": {"in_words": "One La lies 0.55 Å from a 6-fold site of Al, with 10 O at 2.15 to 3.01 Å. One La lies 0.67 Å from a 6-fold site of Al, with 10 O at 2.11 to 3.05 Å. Those two atoms are 3.53 Å apart.", "atoms_as_element_x_y_z_spin": ["La 1.15 0.68 -1.15 0.03", "La -1.15 -0.68 1.15 0.00", "O -2.28 -2.46 1.35 0.00", "O 2.43 -1.02 -0.84 0.02", "O 2.20 2.53 -0.82 0.00", "O -2.11 1.23 1.39 0.00", "O 1.00 -0.73 1.24 0.00", "O -1.03 0.64 -0.86 0.39", "O 0.42 -0.58 -3.10 0.00", "O 0.51 2.06 -3.07 0.00", "O 2.77 0.66 -3.06 0.01", "O -0.31 -1.92 -0.91 0.00", "O -2.71 -0.71 -0.98 0.49"]}, "spin_on_all_atoms_by_element": {"HSE06": {"Al": -0.01, "La": 0.03, "O": 0.99}, "DD-PBE0": {"Al": -0.01, "La": 0.02, "O": 0.99}, "r²SCAN": {"Al": -0.01, "La": 0.03, "O": 0.98}, "PBEsol": {"Al": -0.01, "La": 0.04, "O": 0.96}}, "isotopes": {"¹³⁹La": {"I": "7/2", "γ/2π_MHz/T": 6.061, "Q_barn": 0.2, "natural_abundance_percent": 99.91, "tests_on_radicals": {"with pure d spin": "none", "with s-like spin": {"all_electron_a_in_HSE06_MHz": 2920, "VASP's_error_percent": {"HSE06": -8, "r²SCAN": -11, "PBEsol": -17}}, "VASP's_error_in_b_in_HSE06_percent": -2}}, "¹⁷O": {"I": "5/2", "γ/2π_MHz/T": -5.774, "Q_barn": -0.0256, "natural_abundance_percent": 0.038, "tests_on_radicals": {"with s-like spin": {"all_electron_a_in_HSE06_MHz": -275, "VASP's_error_percent": {"HSE06": 3, "r²SCAN": 15, "PBEsol": 6}}, "with pure p spin": {"all_electron_a_in_HSE06_MHz": -58.8, "VASP's_error_percent": {"HSE06": 5, "r²SCAN": 69, "PBEsol": 19}}, "VASP's_error_in_b_in_HSE06_percent": 2}}, "²⁷Al": {"I": "5/2", "γ/2π_MHz/T": 11.103, "Q_barn": 0.1466, "natural_abundance_percent": 100.0, "tests_on_radicals": {"with s-like spin": {"all_electron_a_in_HSE06_MHz": 640, "VASP's_error_percent": {"HSE06": -1, "r²SCAN": -5, "PBEsol": 0}}, "with pure p spin": {"all_electron_a_in_HSE06_MHz": -118, "VASP's_error_percent": {"HSE06": 4, "r²SCAN": 11, "PBEsol": -4}}, "VASP's_error_in_b_in_HSE06_percent": 0}}}, "about_the_shells": "No symmetry was imposed on the runs. The approximate point group has those of the crystal's operations that keep the nearby atoms within 0.07 Å (0.2 Å in a flexible network, if its bonds match), and the main spins and their couplings within 15%, in HSE06 or on a mesh if one was run. Spins and tensors are averaged over it, since the supercell and its k-point often have less symmetry than the defect. Where they split like nuclei by more than that, the group found is too low. A shell is the nuclei of one element that lie about as far from the defect's middle and whose principal values match within about 5% of the largest, by symmetry or by chance. Its values are their mean, and its place, neighbours and axis are those of one of them. Only the defect's own atoms, those with the most spin and the most strongly coupled are given, and none that lies nearly as close to the defect's image in the next cell. The values are for one frozen structure, whose spin can be gathered on fewer atoms than ESR finds. A real centre that hops or tunnels between like distortions shows their average, and one on another of the host's sites may differ.", "approximate_point_group": "C1", "shells": [{"nucleus": "¹³⁹La", "count": 1, "role": "the defect's own", "place_Å": "1.15 0.68 -1.15", "from_the_nearest_atom_with_the_most_spin_Å": 4.11, "neighbours": "10 O at 2.15 to 3.01 Å", "spin_on_each_atom": {"HSE06": 0.029, "DD-PBE0": 0.027, "r²SCAN": 0.034, "PBEsol": 0.039}, "spin_in_its_sphere_in_HSE06": {"s": 0.003, "p": 0.021, "d": 0.006, "f": 0.002}, "isotropic_a_MHz": {"HSE06": 42.8, "DD-PBE0": 55.5, "r²SCAN": 45.0, "PBEsol": -7.8}, "axial_b_MHz": {"HSE06": 52.6, "DD-PBE0": 47.7, "r²SCAN": 63.5, "PBEsol": 67.9}, "principal_values_in_HSE06_MHz": [148, -10.1, -9.56], "axis_of_b_in_HSE06": "0.97 -0.22 -0.06"}, {"nucleus": "¹³⁹La", "count": 1, "role": "the defect's own", "place_Å": "-1.15 -0.68 1.15", "from_the_nearest_atom_with_the_most_spin_Å": 2.64, "neighbours": "10 O at 2.11 to 3.05 Å", "spin_on_each_atom": {"HSE06": -0.004, "DD-PBE0": -0.005, "r²SCAN": -0.002, "PBEsol": 0.001}, "spin_in_its_sphere_in_HSE06": {"p": 0.001, "d": -0.005}, "isotropic_a_MHz": {"HSE06": -28.4, "DD-PBE0": -31.9, "r²SCAN": -18.1, "PBEsol": -17.9}, "axial_b_MHz": {"HSE06": 4.98, "DD-PBE0": 4.23, "r²SCAN": 7.79, "PBEsol": 10.6}, "principal_values_in_HSE06_MHz": [-34.4, -32.4, -18.5], "axis_of_b_in_HSE06": "0.97 0.16 0.20"}, {"nucleus": "¹⁷O", "count": 1, "role": "the one with the most spin in HSE06", "place_Å": "-2.71 -0.71 -0.98", "neighbours": "3 Al at 1.87 to 1.97 Å and 1 La at 2.64 Å", "spin_on_each_atom": {"HSE06": 0.492, "DD-PBE0": 0.517, "r²SCAN": 0.429, "PBEsol": 0.379}, "spin_in_its_sphere_in_HSE06": {"s": 0.011, "p": 0.421}, "isotropic_a_MHz": {"HSE06": -57.3, "DD-PBE0": -64.1, "r²SCAN": -73.1, "PBEsol": -33.4}, "core's_part_of_a_in_HSE06_MHz": 68.2, "axial_b_MHz": {"HSE06": -80.7, "DD-PBE0": -84.9, "r²SCAN": -70.5, "PBEsol": -60.2}, "principal_values_in_HSE06_MHz": [-219, 23.5, 23.3], "axis_of_b_in_HSE06": "0.71 0.55 0.43", "quadrupole_coupling_eQVzz/h_MHz": {"HSE06": -7.49, "DD-PBE0": -8.09, "r²SCAN": -5.97, "PBEsol": -4.7}, "η_in_HSE06": 0.35}, {"nucleus": "¹⁷O", "count": 1, "place_Å": "-1.03 0.64 -0.86", "from_the_nearest_atom_with_the_most_spin_Å": 2.16, "neighbours": "2 Al at 1.88 to 1.94 Å and 2 La at 2.20 to 2.41 Å", "spin_on_each_atom": {"HSE06": 0.389, "DD-PBE0": 0.394, "r²SCAN": 0.355, "PBEsol": 0.318}, "spin_in_its_sphere_in_HSE06": {"s": 0.011, "p": 0.342}, "isotropic_a_MHz": {"HSE06": -68.0, "DD-PBE0": -74.9, "r²SCAN": -75.3, "PBEsol": -41.3}, "core's_part_of_a_in_HSE06_MHz": 55.5, "axial_b_MHz": {"HSE06": -65.8, "DD-PBE0": -67.0, "r²SCAN": -60.2, "PBEsol": -52.0}, "principal_values_in_HSE06_MHz": [-200, -2.5, -1.85], "axis_of_b_in_HSE06": "0.92 0.39 -0.07", "quadrupole_coupling_eQVzz/h_MHz": {"HSE06": -6.36, "DD-PBE0": -6.56, "r²SCAN": -5.43, "PBEsol": -4.42}, "η_in_HSE06": 0.75}, {"nucleus": "²⁷Al", "count": 1, "place_Å": "-1.21 -0.71 -2.25", "from_the_nearest_atom_with_the_most_spin_Å": 1.96, "neighbours": "6 O at 1.80 to 2.01 Å", "spin_on_each_atom": {"HSE06": -0.008, "DD-PBE0": -0.009, "r²SCAN": -0.007, "PBEsol": -0.005}, "spin_in_its_sphere_in_HSE06": {"s": -0.002, "p": -0.004, "d": -0.002}, "isotropic_a_MHz": {"HSE06": -14.9, "DD-PBE0": -16.2, "r²SCAN": -12.8, "PBEsol": -11.6}, "axial_b_MHz": {"HSE06": 0.52, "DD-PBE0": 0.47, "r²SCAN": 0.52, "PBEsol": 0.56}, "principal_values_in_HSE06_MHz": [-15.9, -15.0, -13.9], "quadrupole_coupling_eQVzz/h_MHz": {"HSE06": 4.3, "DD-PBE0": 4.32, "r²SCAN": 4.19, "PBEsol": 4.33}, "η_in_HSE06": 0.58}, {"nucleus": "¹⁷O", "count": 1, "place_Å": "-4.25 -0.54 -3.04", "from_the_nearest_atom_with_the_most_spin_Å": 2.57, "neighbours": "4 Al at 1.84 to 1.99 Å", "spin_on_each_atom": {"HSE06": 0.023, "DD-PBE0": 0.02, "r²SCAN": 0.031, "PBEsol": 0.035}, "spin_in_its_sphere_in_HSE06": {"s": 0.001, "p": 0.021}, "isotropic_a_MHz": {"HSE06": -3.24, "DD-PBE0": -3.39, "r²SCAN": -4.72, "PBEsol": -2.36}, "core's_part_of_a_in_HSE06_MHz": 3.53, "axial_b_MHz": {"HSE06": -4.5, "DD-PBE0": -4.05, "r²SCAN": -5.64, "PBEsol": -5.91}, "principal_values_in_HSE06_MHz": [-12.3, 1.28, 1.24], "axis_of_b_in_HSE06": "0.62 -0.15 0.77", "quadrupole_coupling_eQVzz/h_MHz": {"HSE06": 2.34, "DD-PBE0": 2.38, "r²SCAN": 2.14, "PBEsol": 2.06}, "η_in_HSE06": 0.59}, {"nucleus": "²⁷Al", "count": 1, "place_Å": "-3.55 0.79 -1.74", "from_the_nearest_atom_with_the_most_spin_Å": 1.87, "neighbours": "6 O at 1.85 to 1.99 Å", "spin_on_each_atom": {"HSE06": -0.006, "DD-PBE0": -0.006, "r²SCAN": -0.005, "PBEsol": -0.003}, "spin_in_its_sphere_in_HSE06": {"s": -0.001, "p": -0.003, "d": -0.001}, "isotropic_a_MHz": {"HSE06": -11.1, "DD-PBE0": -11.8, "r²SCAN": -10.1, "PBEsol": -8.53}, "axial_b_MHz": {"HSE06": 0.7, "DD-PBE0": 0.7, "r²SCAN": 0.58, "PBEsol": 0.55}, "principal_values_in_HSE06_MHz": [-12.2, -11.4, -9.68], "axis_of_b_in_HSE06": "0.70 -0.60 0.38", "quadrupole_coupling_eQVzz/h_MHz": {"HSE06": 2.5, "DD-PBE0": 2.47, "r²SCAN": 2.53, "PBEsol": 2.66}, "η_in_HSE06": 0.76}, {"nucleus": "²⁷Al", "count": 1, "place_Å": "-3.61 -2.15 0.01", "from_the_nearest_atom_with_the_most_spin_Å": 1.97, "neighbours": "6 O at 1.81 to 1.97 Å", "spin_on_each_atom": {"HSE06": 0.003, "DD-PBE0": 0.004, "r²SCAN": 0.002, "PBEsol": 0.003}, "spin_in_its_sphere_in_HSE06": {"s": -0.001, "p": 0.001, "d": 0.002}, "isotropic_a_MHz": {"HSE06": -9.13, "DD-PBE0": -9.24, "r²SCAN": -8.63, "PBEsol": -5.82}, "axial_b_MHz": {"HSE06": 2.2, "DD-PBE0": 2.3, "r²SCAN": 1.79, "PBEsol": 1.67}, "principal_values_in_HSE06_MHz": [-11.4, -11.3, -4.73], "axis_of_b_in_HSE06": "0.45 0.73 -0.51", "quadrupole_coupling_eQVzz/h_MHz": {"HSE06": -5.89, "DD-PBE0": -6.05, "r²SCAN": -5.38, "PBEsol": -5.2}, "η_in_HSE06": 0.94}], "agreement_between_methods": {"about": "Each is against HSE06. The overlap is 1 − Σ|s − s′|/Σ(|s| + |s′|) over all atoms, and is 1 where their spins are the same. The counts and the mean are over the shells above that have a principal value of 5 MHz or more in HSE06, and the mean is of the changes' sizes, in the principal value whose axis lies nearest to that of HSE06's largest.", "DD-PBE0": {"overlap_of_the_atoms'_spins": 0.97, "shells_with_the_same_sign_of_a": "8 of 8", "same_strongest_shell": true, "mean_change_in_the_largest_principal_value_percent": 5}, "r²SCAN": {"overlap_of_the_atoms'_spins": 0.91, "shells_with_the_same_sign_of_a": "8 of 8", "same_strongest_shell": true, "mean_change_in_the_largest_principal_value_percent": 13}, "PBEsol": {"overlap_of_the_atoms'_spins": 0.82, "shells_with_the_same_sign_of_a": "7 of 8", "same_strongest_shell": true, "mean_change_in_the_largest_principal_value_percent": 22}}, "host_crystal": {"space_group": "R-3c", "primitive_cell_Å": ["-4.7596 0.0000 0.0000", "2.3798 -4.1219 0.0000", "-2.3798 1.3740 4.3321"], "supercell_matrix": [[-2, -3, -1], [0, 2, -1], [3, 0, -1]], "nearest_image_Å": 12.7}, "run_times": ["a rough start in PBEsol or PBEsol+U, an HSE06 relaxation, and the couplings in HSE06 and then in the three other methods, in VASP (190 atoms): 6,221 s on 16 vCPUs (Intel Xeon)."]}